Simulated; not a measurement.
{"formula": "CaMg2Ag", "space_group": "Cmcm", "property": "optical response and colour of a metal", "method": {"name": "r²SCAN", "program": "dft", "known_error": "In our tests on 21 metals, its reflectance near 633 nm missed the measured one by 4 percentage points in the median, but by 19 to 28 in copper, TiN and AuAl₂, and in an earlier test by 38 in VN."}, "notes": ["The spectrum is that of independent particles, without local fields or spin–orbit coupling. The free electrons' damping isn't calculated, but taken as 0.1 eV. The transitions between bands are smeared by 0.1 eV, and their lifetimes, which would smooth peaks and dips, are left out.", "A reflectance is a flat surface's at normal incidence, and the colour is that of its mirror reflection in daylight. They and ε are means over polarisations. The film is free-standing and has that mean ε, and the sunlight is AM1.5G. The sphere is far smaller than the wavelength, and a value for a range is a mean over photon energy. The dip is the lowest clear local minimum from 390 to 750 nm, and its place is only rough.", "r²SCAN puts the filled d bands of Ag too high, so any transitions from them begin too low, in a true metal by some tenths of an eV.", "The lowest plasmon is taken as the first energy at which ε₁ rises through zero with an ε₂ under 2, or under 5 if that zero is sharp. The strongest peak of energy loss can lie far higher. Over 8 eV ε₁ often grazes zero, so the plasmon can be many eV wide, and another zero could have counted. Its energy hasn't been tested against measurement."], "structure": {"cell": {"a": 4.433, "b": 10.698, "c": 8.326}, "sites": [["Ca", "4c", 0, 0.0573, 0.25], ["Mg", "8f", 0, 0.3484, 0.0566], ["Ag", "4c", 0, 0.7699, 0.25]], "relaxed_in": "r²SCAN", "starting_structure": "a calculated one from the Open Quantum Materials Database"}, "values": {"unscreened_plasma_energy_of_free_electrons_eV": 5.02, "least_unscreened_plasma_energy_over_polarisations_eV": 4.09, "polarisation_of_plasmon_and_onset": "along c", "lowest_plasmon_eV": 9.1, "interband_onset_eV": null, "reflectance_percent": {"450 nm": 77, "550 nm": 67, "633 nm": 68, "650 nm": 70}, "permittivity_at_633_nm": {"ε1": -11, "ε2": 11}, "dip_in_reflectance": {"wavelength_nm": 580, "reflectance_percent": 63}, "interband_ε2": {"0.5 eV": 92, "0.75 eV": 46, "1 eV": 36, "1.25 eV": 19, "1.5 eV": 12, "2 eV": 10, "3 eV": 3.3, "5 eV": 2.2}, "plasmonic_quality_−ε1/ε2_at_633_nm": 1.0, "colour_CIELAB": {"L*": 86, "a*": 0, "b*": -7, "C*": 7}, "sunlight_absorbed_by_an_opaque_piece_percent": 23, "daylight_through_a_10_nm_film_percent": 30, "width_of_hyperbolic_range_eV": 0.0, "absorption_of_a_small_sphere_in_water_um2_per_um3": {"400 to 700 nm": 18, "700 to 1350 nm": 3.6}, "mean_interband_ε2_from_800_to_2500_nm": 35}, "ground_state": {"method": "r²SCAN", "program": "dft", "energy_above_hull_meV_per_atom": 0, "magnetic_order": "none"}, "notes_on_the_results": {"notes": ["The free electrons' plasma energy is 5.02 eV (5.4 along a, 4.1 along b and 5.4 along c). The plasmon is given for light polarised along c, where the crystal conducts best. With the transitions between bands, the lowest plasmon lies at 9.10 eV, where that polarisation's ε₁ rises through zero and ε₂, with the free electrons' part, is 0.57.", "Up to 8 eV, the mean ε₂ of the transitions between bands has a local peak of 2.7 at 5.6 eV. For light polarised along c, the ε₂ of the transitions between bands is already over 1 at 0.3 eV, the lowest energy that is looked at, so no onset is given. A clear window, in which it stays under 1 just above the plasmon, is looked for only where the plasmon lies under 5 eV.", "At 633 nm, by axis, ε is −13 + 10i along a, −13 + 14i along b and −5.9 + 7.8i along c. Depending on the polarisation, it reflects 74% along a, 70% along b and 59% along c, a contrast of 15 points.", "Between 0.5 and 5 eV, a small sphere of it in water absorbs with its most prominent peak at 3.80 eV, where its cross-section for each volume is 186 μm² per μm³ and ε is −3.4 + 1.9i for the polarisation that absorbs most. The sphere's plasmon needs ε₁ near −3.5 and a small ε₂.", "From 5.31 eV to 5.38 eV, ε₁ is negative for one polarisation and positive for another. But to count as hyperbolic it has to be larger in size than ε₂ in both, and no such range is 0.05 eV wide. Within that stretch it comes nearest at 5.36 eV, where ε is −1.1 + 2.6i along a, 0.02 + 2.6i along b and −1.6 + 2.3i along c."]}, "run_times": {"this_property": ["r²SCAN single point with independent-particle optics (8 atoms, 288 k-points, 66 empty bands): 17 min on 4 vCPUs (AMD EPYC)."]}}